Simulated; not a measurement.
{"step": "CHCHCHC(CH)CHC* → CCHCHC(CH)CHC* + H*", "face": "Ru(0001)", "about": "Part of a network of reactions for the thermal atomic layer deposition of Ru on itself. The slab was cut from the crystal at rev-vdW-DF2's lattice (a = 2.711, c = 4.276 Å), and is 6.4 Å thick, with its lowest 50% of atoms held. In rev-vdW-DF2's tests of this slab with Cl, CO and an adatom, a finer k-mesh than the energies' moved an energy of adsorption by up to 0.01 eV (0.5%), a wider cell (where the site was the same) by 0.01 eV (0.6%), and more held layers by 0.07 eV (3.3%), where the percentages are of those energies' mean size.", "method": "Plane-wave PAW DFT in our DFT code. rev-vdW-DF2 made the structures and vibrations, from starts that learned potentials proposed, and r²SCAN+rVV10, optB88-vdW and RPBE are single points on those structures. optB88-vdW is close kin to rev-vdW-DF2, so their agreement shows little, and RPBE has no dispersion, so it binds large fragments too weakly. A star marks what is adsorbed. Each fragment is alone in its cell on a clean face, where a film that grows is crowded and rough. Energies are electronic, with no zero-point energy unless they say so. The slab is Ru64, with its lowest 32 atoms held, in a cell of 1.02 nm² by 25 Å, with a dipole correction. Its k-mesh is 2×2 shifted for structures and 3×3 shifted for energies, which are extrapolated from a Gaussian smearing of 0.2 eV. Each energy had a search for lower electronic states. rev-vdW-DF2's also tested for a magnet, and the other methods have spin only where it found one. Wavenumbers are with the slab held still, so by the reduced mass the stretch of a bond to one of its atoms is too low, by up to about half where that atom is much the lighter. Reactants and products are each at their lowest found, and apart, from runs that aren't among those timed here. Atoms count as bonded within 1.22 times the sum of their covalent radii plus 0.1 Å, and hollows of different stacking aren't told apart.", "search": "The learned potential PET-MAD began 18 scans and 40 guesses with the bonds half made, and refined the lowest, which it also tried at 24 other places. Another learned potential climbed from 32 copies of the lowest tops. DFT tried 3 of the lowest paths, and a lower one may exist. Moves between sites and conformers are taken to be faster than the step. One calculator jumped between all these structures, which is the likely cause of any warning on its trajectory's energy.", "known_errors": ["Against 15 barriers of small molecules on Ru, Rh, Ir and NiAl, derived from measurements (three are those of functionals that match molecular beams, one of them RPBE), the mean absolute error was 0.41 eV (46% of the mean size) in rev-vdW-DF2, 0.50 (55%) in r²SCAN+rVV10, 0.35 (39%) in optB88-vdW and 0.16 (18%) in RPBE. On average rev-vdW-DF2 put the 7 from the gas 0.56 eV (77%) too low, the 5 splittings on the surface 0.29 eV (31%) too low and the 3 recombinations 0.28 eV (22%) too high. In rev-vdW-DF2, 29 differences between them of over 0.2 eV (0.87 on average) were 58% off, and 86% had the right sign. So rev-vdW-DF2 missed our pass mark (0.2 eV and 25%, with differences under 50% off and 85% right in sign). RPBE met it. Trends between faces are barely tested. No measured case had a halogen, a precursor or a large ligand, or was on Mo or a silicide.", "A random 162 steps were searched again on PET-MAD alone, about three times as hard and from another seed. In rev-vdW-DF2 its top was over 0.1 eV lower (about 14% of a typical barrier) in 24, and that much higher in 11. Only 10 of the lower ones were converged saddles that lead to the products, and those were at most 0.5 eV lower.", "As a test of the program alone, VASP made r²SCAN+rVV10 single points on the same structures for 1099 steps of smaller fragments without spin. Its barriers differed from our DFT code's by a mean 0.004 eV (0.6% of their mean size), and by at most 0.03."], "outcome": "The top is a saddle that was converged on DFT's forces, with a negative curvature along its mode. DFT relaxations from its two sides gave the structures before and after it. Those could stop at 0.05 eV/Å, so either may be a shelf and no true minimum.", "top_above_the_reactants_eV": {"rev-vdW-DF2": 0.25, "r²SCAN+rVV10": 0.25, "optB88-vdW": 0.27, "RPBE": 0.25, "range": "0.02 eV, 8% of their mean size (0.02 eV without RPBE)"}, "reaction_energy_eV": {"rev-vdW-DF2": -0.34, "r²SCAN+rVV10": -0.38, "optB88-vdW": -0.31, "RPBE": -0.33, "range": "0.07 eV, 21% of their mean size (0.07 eV without RPBE)", "signs": "agree"}, "rates": {"about": "By transition-state theory, at kT/h over the highest in free energy of the top and the two sides, with no tunnelling, diffusion or count of equivalent paths. Where two fragments meet, a constant is per site, and is to be multiplied by both coverages. The adsorbate's atoms vibrate harmonically on a rigid slab, with imaginary modes and those under 50 cm⁻¹ raised to that, which understates the entropy of what is loosely bound.", "°C": [200, 300, 400], "forward": {"rev-vdW-DF2_zero_point_change_to_the_top_eV": -0.11, "rev-vdW-DF2_prefactor_over_the_top_at_300_°C_per_s": "1.1e+13", "log10_rate_constant_per_s": {"rev-vdW-DF2": [11.5, 11.8, 12.1], "r²SCAN+rVV10": [11.5, 11.8, 12.1], "optB88-vdW": [11.2, 11.6, 11.9], "RPBE": [11.4, 11.8, 12.0], "range": [0.3, 0.2, 0.2], "range_without_RPBE": [0.3, 0.2, 0.2]}}, "backward": {"rev-vdW-DF2_zero_point_change_to_the_top_eV": -0.02, "rev-vdW-DF2_prefactor_over_the_top_at_300_°C_per_s": "1.2e+13", "log10_rate_constant_per_s": {"rev-vdW-DF2": [7.0, 8.1, 8.9], "r²SCAN+rVV10": [6.6, 7.8, 8.6], "optB88-vdW": [7.0, 8.1, 8.9], "RPBE": [7.0, 8.1, 8.9], "range": [0.4, 0.3, 0.3], "range_without_RPBE": [0.4, 0.3, 0.3]}}}, "in_rev-vdW-DF2": {"apart": {"CHCHCHC(CH)CHC*": "C to 3 Ru (×3); C to 1 Ru (×4); H to 1 Ru", "CCHCHC(CH)CHC*": "C to 3 Ru (×3); C to 1 Ru (×4)", "H*": "H to 3 Ru"}, "along_the_path": {"before": {"eV_against_the_top_on_the_structures_mesh": -0.26, "parting_C11–H12_Å": 1.17, "bonded": "C to 3 Ru (×3); C to 1 Ru (×4); H to 1 Ru"}, "top": {"eV_against_the_top_on_the_structures_mesh": 0.0, "parting_C11–H12_Å": 1.6, "bonded": "C to 3 Ru (×3); C to 1 Ru (×4); H to 1 Ru"}, "after": {"eV_against_the_top_on_the_structures_mesh": -0.56, "parting_C11–H12_Å": 3.15, "bonded": "C to 3 Ru (×3); C to 1 Ru (×4); H to 3 Ru"}}, "at_the_top": {"bonds_to_the_slab_Å": {"C1–Ru(s)": [1.97, 2.04, 2.1], "C2–Ru(s)": [2.21], "C4–Ru(s)": [2.21], "C5–Ru(s)": [2.06, 2.13, 2.29], "C7–Ru(s)": [2.24], "C9–Ru(s)": [2.24], "C11–Ru(s)": [2.02, 2.03, 2.1], "H12–Ru(s)": [1.68]}, "own_bonds_Å": {"C1–C2": 1.43, "C2–C4": 1.47, "C4–C5": 1.48, "C4–C7": 1.44, "C7–C9": 1.5, "C9–C11": 1.43}, "bader_charge_e": -1.47, "bader_charges_e": {"C1": -0.48, "C2": -0.09, "C4": -0.04, "C5": -0.41, "C7": -0.1, "C9": -0.08, "C11": -0.45}, "work_function_eV": {"clean": 5.3, "with_it": 4.62}, "d_band_centre_of_the_bonded_atoms_when_clean_eV": -1.46, "largest_move_of_a_slab_atom_Å": 0.17, "wavenumbers_cm-1": "789i 198 266 303 346 371 384 422 448 451 488 505 521 538 574 586 650 697 719 761 808 852 984 1031 1108 1134 1140 1246 1273 1295 1358 1808 2703 3012 3014 3060", "structure_Å": "C1 0.00 0.00 1.30; C2 -1.17 -0.17 2.11; H3 -1.32 -0.98 2.83; C4 -2.00 1.04 2.13; C5 -1.35 2.24 1.56; H6 -1.43 3.20 2.13; C7 -3.44 1.09 2.25; H8 -3.88 2.01 2.64; C9 -4.33 -0.10 2.14; H10 -4.28 -0.92 2.88; C11 -5.48 0.11 1.32; H12 -6.72 -0.80 1.79; Ru(s) -1.44 -0.79 0.00; Ru(s) 1.34 -0.80 0.09; Ru(s) 0.00 1.66 0.12; Ru(s) -2.81 1.59 0.15; Ru(s) -1.40 3.96 0.04; Ru(s) -4.09 -0.78 0.03; Ru(s) -6.85 -0.78 0.12; Ru(s) -5.49 1.68 0.05"}}, "run_times": ["a search for a fragment's poses with the learned potential PET-MAD (76 atoms): 210 s on 16 vCPUs (AMD EPYC).", "a search for a step's saddles with the learned potential PET-MAD (76 atoms): 469 s on 16 vCPUs (AMD EPYC).", "rev-vdW-DF2 search for a saddle and its ends in our DFT code, with the learned potential PET-MAD choosing the steps, 2 runs (76 atoms): 341 to 456 s each on 16 vCPUs (AMD EPYC).", "rev-vdW-DF2 relaxation of a slab in our DFT code (64 atoms): 29 s on 16 vCPUs (AMD EPYC).", "rev-vdW-DF2 single point on a slab in our DFT code, with a search for lower electronic states, 3 runs (64 to 76 atoms): 18 to 319 s each on 16 vCPUs (AMD EPYC).", "r²SCAN+rVV10 single point on a slab in our DFT code, with a search for lower electronic states, 2 runs (64 to 76 atoms): 115 to 149 s each on 16 vCPUs (AMD EPYC).", "optB88-vdW single point on a slab in our DFT code, with a search for lower electronic states, 2 runs (64 to 76 atoms): 35 to 43 s each on 16 vCPUs (AMD EPYC).", "RPBE single point on a slab in our DFT code, with a search for lower electronic states, 2 runs (64 to 76 atoms): 31 to 35 s each on 16 vCPUs (AMD EPYC).", "searches for saddles and their ends with a learned potential, and not DFT (76 atoms): 33 s on one shared H100.", "rev-vdW-DF2 force constants of an adsorbate by finite differences in our DFT code, 2 runs (76 atoms): 492 to 570 s each on 16 vCPUs (AMD EPYC)."]}